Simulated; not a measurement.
{"formula": "NaPb2AcSe4", "space_group": "I4/mmm", "property": "spin–orbit splittings at the band edges", "method": {"name": "r²SCAN with spin–orbit coupling", "program": "dft", "known_error": "In our tests on 11 semiconductors with no atom heavier than tellurium, r²SCAN's split-off energies were typically 5% under the measured ones (in Carrier and Wei, arXiv:cond-mat/0403409), while its gaps are usually too narrow, and its spin splittings have had only one test against measurement (Sakano et al., arXiv:1205.3005)."}, "notes": ["The bands, and so the gap, were made self-consistent with spin–orbit coupling, with no atom moved.", "The crystal has an inversion, which with time reversal keeps every level twofold, so no band's spins are split.", "Coordinates of k are in the reciprocal axes of the conventional cell.", "The remaining notes are on the crystal's structure and ground state.", "The ground state's two gaps alone don't show whether spin–orbit coupling has inverted the bands.", "Without spin–orbit coupling, the gap in r²SCAN+rVV10 of a compound of Pb, Bi or Po can be far wider than the real one, as it is in PbTe and Bi₂Te₃.", "With spin–orbit coupling a gap in r²SCAN+rVV10 is usually too narrow, unless the bands are inverted, so it needn't be nearer the real one than the gap without."], "caution": "Some of these results are doubtful; see the notes after them.", "structure": {"cell": {"a": 6.166, "c": 12.335}, "sites": [["Na", "2a", 0, 0, 0], ["Pb", "4d", 0, 0.5, 0.25], ["Ac", "2b", 0, 0, 0.5], ["Se", "4c", 0, 0.5, 0], ["Se", "4e", 0, 0, 0.2486]], "relaxed_in": "r²SCAN+rVV10", "starting_structure": "a calculated one from the Alexandria database"}, "values": {"r²SCAN_gap_without_the_coupling_eV": 1.12, "r²SCAN_gap_with_the_coupling_eV": 0.36, "valence_top_at": "zone-boundary point k = (0.5, 0.5, 0)", "conduction_bottom_at": "zone-boundary point k = (0.5, 0.5, 0)", "valence_spin_splitting_meV": 0, "valence_spin_splitting_coefficient_α_eV_Å": 0, "conduction_spin_splitting_meV": 0, "conduction_spin_splitting_coefficient_α_eV_Å": 0}, "ground_state": {"method": "r²SCAN+rVV10", "program": "dft", "energy_above_hull_meV_per_atom": 0, "magnetic_order": "none"}, "notes_on_the_results": {"notes": ["In so narrow a gap the coupling may have inverted the bands, which this calculation doesn't check.", "Without the coupling, the conduction edge at the zone-boundary point k = (0.5, 0.5, 0) has three levels within 627 meV. With it, the second pair of levels there lies 922 meV higher than the first, and the third 1.29 eV higher. The closest fit to one threefold level has a split-off energy of 1.01 eV. That doesn't count as a value, since they may be unrelated f levels of Ac.", "Without the coupling, the valence edge isn't a threefold level that lies clear of the other bands, so it gets no split-off energy."]}, "run_times": {"this_property": ["r²SCAN single point, 2 runs (8 atoms): 10 s (36 k-points) and 27 s (200 k-points) on 4 vCPUs (Intel Xeon).", "r²SCAN single point with band energies, 3 runs (8 atoms, 36 k-points): from 18 s (bands at 22 k-points) to 35 s (bands at 50 k-points) on 4 vCPUs (Intel Xeon), summing to 82 s.", "r²SCAN+SOC single point with band energies (8 atoms, 36 k-points, with a search for the band edges over many further k-points): 1.8 min on 16 vCPUs (Intel Xeon).", "Together these used 37 vCPU-minutes."]}}